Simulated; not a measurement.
{"formula": "PbAc2MgO6", "space_group": "P2_1/c", "property": "band gap", "method": {"name": "HSE06, without phonons or spin–orbit coupling, but for the values that name the coupling", "program": "dft", "known_error": "In our tests on 150 semiconductors to which it gave 1 to 4 eV, HSE06 missed the measured gap by 0.3 eV on average, and was up to about 1 eV too narrow in ionic ones."}, "notes": ["The change that spin–orbit coupling makes to the gap is from HSE06 made self-consistent with it.", "Coordinates of k are in the reciprocal axes of the conventional cell."], "structure": {"cell": {"a": 5.84, "b": 5.911, "c": 10.118, "beta": 125.03}, "sites": [["Pb", "2a", 0, 0, 0], ["Mg", "2d", 0.5, 0, 0.5], ["Ac", "4e", 0.2599, 0.0392, 0.7506], ["O", "4e", 0.1691, 0.0252, 0.2547], ["O", "4e", 0.2606, 0.7067, 0.0461], ["O", "4e", 0.3406, 0.2144, 0.0466]], "relaxed_in": "r²SCAN", "starting_structure": "a calculated one from the Alexandria database"}, "values": {"band_gap_eV": 3.5, "gap_type": "indirect", "valence_top_at": "zone-boundary point k = (0.5, 0, 0)", "conduction_bottom_at": "Γ", "least_direct_gap_eV": 3.85, "least_direct_gap_at": "Γ", "band_gap_with_spin_orbit_eV": 3.49, "least_direct_gap_with_spin_orbit_eV": 3.82}, "ground_state": {"method": "r²SCAN", "program": "dft", "energy_above_hull_meV_per_atom": 0, "band_gap_eV": 2.62, "band_gap_with_spin_orbit_eV": 2.61, "magnetic_order": "none"}, "run_times": {"this_property": ["HSE06 single point with band energies, 2 runs (20 atoms): 21 s (18 k-points, bands at 1 k-point) and 50 s (36 k-points, bands at 7 k-points) on 32 vCPUs (Intel Xeon).", "HSE06+SOC single point with band energies (20 atoms, 18 k-points, bands at 1 k-point): 15 min on 32 vCPUs (Intel Xeon).", "Together these used 8.6 vCPU-hours."]}}